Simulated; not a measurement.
{"formula": "La5Cu2Al", "space_group": "I4/mcm", "property": "relaxed structure and formation energy", "method": {"name": "r²SCAN", "program": "dft", "known_error": "On alloys and other crystals with few anions or none in our tests, it missed measured formation enthalpies by 0.05 eV per atom and volumes by 1.5% on average. Its competing phases and elements may have used any of our builds. Put on one zero, their energies agreed within 0.13 meV per atom in nine of ten, but about one magnetic run in fifty ended in another state."}, "notes": ["A learned potential took the relaxation's first steps, and DFT finished it. No distortion of lower symmetry was looked for, except any that an order of spins or orbitals brings, so the crystal may be unstable against one.", "The hull is built from a list of measured and predicted phases of these elements, in the same method. Most of those were relaxed by a learned potential and then loosely by DFT, which in a few left the potential's cell as it was.", "In our tests the cohesive energies of 22 transition metals missed by 0.4 eV per atom on average, and a compound carries its elements' errors in proportion.", "The states at the Fermi level are averaged over about 0.1 eV.", "A label such as La1 counts that element's sites, in the structure's order.", "The formation energy is relative to double hcp La, fcc Cu and fcc Al.", "Our list of phases has no other structure of this formula, so none was compared."], "caution": "Some of these results are doubtful; see the notes after them.", "structure": {"cell": {"a": 8.3, "c": 13.261}, "sites": [["La", "4c", 0, 0, 0], ["La", "16l", 0.1597, 0.6597, 0.1454], ["Cu", "8h", 0.3781, 0.8781, 0], ["Al", "4a", 0, 0, 0.25]], "relaxed_in": "r²SCAN", "before_relaxation": {"source": "a calculated one from the Alexandria database", "space_group": "I4/mcm", "cell": {"a": 8.295, "c": 13.195}, "sites": [["La", "4c", 0, 0, 0], ["La", "16l", 0.1607, 0.6607, 0.1461], ["Cu", "8h", 0.3773, 0.8773, 0], ["Al", "4a", 0, 0, 0.25]]}}, "values": {"formation_energy_eV_per_atom": -0.17, "energy_above_hull_meV_per_atom": 41, "cohesive_energy_eV_per_atom": 4.05, "band_gap_eV": 0.0, "states_at_fermi_level_per_eV_per_atom": 1.07, "unenhanced_sommerfeld_coefficient_mJ_per_K2_per_mol_of_atoms": 2.52, "density_g_per_cm3": 6.17, "volume_Å3_per_atom": 28.55, "magnetic_order": "ferromagnetic", "kind_of_order_is_decided_in_this_method": false, "net_moment_μB_per_formula_unit": 0.74, "dimensions_of_bonding": 3, "is_polar": false, "nearest_neighbours_Å": {"Cu–Cu": 2.86, "La–Cu": 3.05, "La–Al": 3.32}, "neighbours": {"La1": "4 Cu at 3.30 Å, 2 Al at 3.32 Å and 8 La at 3.67 Å", "La2": "3 Cu (2 at 3.05 and 1 at 3.21 Å), 2 Al at 3.41 Å and 7 La at 3.49 to 3.86 Å", "Cu": "1 Cu at 2.86 Å and 8 La (4 at 3.05, 2 at 3.21 and 2 at 3.30 Å)", "Al": "10 La (2 at 3.32 and 8 at 3.41 Å)"}, "lowest_mixture_of_other_formulas": [{"formula": "La3Al", "space_group": "P6_3/mmc", "share_of_atoms": 0.5, "formation_energy_eV_per_atom": -0.259, "structure_is_from": "the Materials Project"}, {"formula": "LaCu", "space_group": "Pnma", "share_of_atoms": 0.5, "formation_energy_eV_per_atom": -0.162, "structure_is_from": "the Materials Project"}], "energy_above_that_mixture_meV_per_atom": 41}, "notes_on_the_results": {"notes": ["The magnetic order is undecided, since a rougher run with opposed spins, which are slight within the atomic spheres, ended near or below parallel spins and wasn't followed up. DFT often gives a metal weak moments that the real one lacks, so this one's may not be real."]}, "run_times": {"relaxation_and_ground_state": ["The learned potential PET-MAD, first guess at the structure, which DFT may not use (16 atoms): 12 s on 4 vCPUs (AMD EPYC).", "r²SCAN single point, 3 runs (16 atoms): from 39 s (5×5×5 k-mesh, light settings) to 59 s (3×3×3 k-mesh, spin-polarised) on 4 vCPUs (Intel Xeon), summing to 2.4 min.", "r²SCAN single point, 7 runs (16 atoms, spin-polarised): from 17 s to 83 s (both of those: 5×5×5 k-mesh, light settings) on 16 vCPUs, summing to 5.3 min.", "r²SCAN relaxation (16 atoms, 5×5×5 k-mesh, spin-polarised, 7 steps): 55 s on 16 vCPUs (AMD EPYC).", "r²SCAN single point with band energies (16 atoms, 200 k-points, bands at 59 k-points, spin-polarised): 63 s on 16 vCPUs (AMD EPYC).", "Together these used 2.1 vCPU-hours."]}}